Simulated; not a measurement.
{"formula": "Li2SrTa2O7", "space_group": "I4/mmm", "property": "Seebeck coefficient against doping and temperature", "of": {"carriers": "electrons"}, "method": {"name": "Boltzmann equation at a constant relaxation time, on r²SCAN's bands with spin–orbit coupling", "program": "The DFT code and BoltzTraP2 26.3.1", "known_error": "In our only tests with gaps over 1 eV in r²SCAN, on three oxides and TiCoSb, whose gaps reach 2.2 eV, it fell short of all 14 measured coefficients, typically by a third. Our checks add no k-points between the lines that a note describes, so a value can occasionally be off by several times what they show, above all where many bands cross near an edge, as in a supercell."}, "notes": ["Each mass is that of one parabolic band with as many electrons and the same conductivity or Seebeck coefficient.", "While one sign of carrier conducts, the coefficient depends on how the relaxation time changes with energy, and not on its length. The second set of values has scattering in proportion to the density of states, which in doped crystals missed measurements by more, nearly always falling short, and sometimes had the wrong sign.", "The highest power factor is sought among the dopings of 10¹⁷ to 10²¹ per cm³ that give the coefficient the carriers' own sign, and leave the Fermi level within 0.5 eV of the gap.", "Doping only moves the Fermi level in the static crystal's bands, which is crude at 10²¹ per cm³. Phonon drag and polarons are left out, and whether the crystal can be so doped or so heated isn't calculated.", "The remaining notes are on the crystal's structure and ground state.", "The gap in r²SCAN is typically 20 to 30% too narrow, by our tests."], "caution": "Some of these results are doubtful; see the notes after them.", "structure": {"cell": {"a": 3.948, "c": 18.17}, "sites": [["Li", "4d", 0, 0.5, 0.25], ["Sr", "2a", 0, 0, 0], ["Ta", "4e", 0, 0, 0.3846], ["O", "2b", 0, 0, 0.5], ["O", "4e", 0, 0, 0.2816], ["O", "8g", 0, 0.5, 0.1047]], "relaxed_in": "r²SCAN", "starting_structure": "a calculated one from the Materials Project"}, "values": {"net_doping_per_cm3": [1e+18, 1e+19, 1e+20, 1e+21], "seebeck_coefficient_microvolt_per_K": {"300 K": [-485, -288, -108, -21], "600 K": [-568, -371, -183, -43], "900 K": [-618, -420, -227, -63]}, "seebeck_coefficient_with_scattering_by_density_of_states_microvolt_per_K": {"300 K": [-469, -271, -74, -18], "600 K": [-530, -332, -141, -35], "900 K": [-578, -380, -190, -52]}, "seebeck_coefficient_by_axis_microvolt_per_K": {"a": {"300 K": [-485, -288, -108, -21], "600 K": [-568, -371, -183, -43], "900 K": [-618, -420, -227, -63]}, "c": {"300 K": [-401, -204, -49, -7], "600 K": [-484, -287, -110, -15], "900 K": [-536, -339, -152, -29]}}, "conductivity_over_relaxation_time_1e18_per_ohm_m_s": {"300 K": [0.06, 0.6, 5.9, 50], "600 K": [0.058, 0.58, 5.7, 50], "900 K": [0.056, 0.56, 5.5, 49]}, "conductivity_over_relaxation_time_by_axis_1e18_per_ohm_m_s": {"a": {"300 K": [0.09, 0.9, 8.8, 75], "600 K": [0.087, 0.87, 8.6, 75], "900 K": [0.084, 0.84, 8.3, 73]}, "c": {"300 K": [0.00015, 0.0014, 0.0058, 0.013], "600 K": [7.5e-05, 0.00071, 0.0047, 0.013], "900 K": [4.9e-05, 0.00047, 0.0037, 0.013]}}, "fermi_level_above_the_conduction_band_bottom_eV": {"300 K": [-0.09, -0.02, 0.07, 0.38], "600 K": [-0.22, -0.1, 0.04, 0.38], "900 K": [-0.38, -0.2, 0.0, 0.38]}, "conductivity_mass_in_electron_masses": {"300 K": [0.47, 0.47, 0.48, 0.56], "600 K": [0.48, 0.49, 0.49, 0.57], "900 K": [0.5, 0.5, 0.51, 0.58]}, "seebeck_mass_in_electron_masses": {"300 K": [0.94, 0.92, 0.85, 0.71], "600 K": [0.89, 0.89, 0.89, 0.72], "900 K": [0.87, 0.87, 0.87, 0.71]}, "highest_power_factor_over_relaxation_time_1e10_W_per_m_K2_s": {"300 K": 7.2, "600 K": 20, "900 K": 33}, "doping_at_that_power_factor_per_cm3": {"300 K": 5e+19, "600 K": 2e+20, "900 K": 3e+20}, "seebeck_coefficient_at_that_power_factor_microvolt_per_K": {"300 K": -155, "600 K": -137, "900 K": -153}, "gap_of_these_bands_eV": 2.7}, "ground_state": {"method": "r²SCAN", "program": "dft", "energy_above_hull_meV_per_atom": 0, "magnetic_order": "none"}, "notes_on_the_results": {"notes": ["The bands have a gap of 2.70 eV, against a gap of 2.71 eV without spin–orbit coupling.", "Within 0.3 eV of their bottom, the conduction bands have minima at Γ (one valley) and at the zone-boundary point k = (0, 0, 1) (one valley, 0.12 eV higher). Here k is in the reciprocal axes of the conventional cell. Valleys with a barrier of under 15 meV between them count as one. Where two bands cross, the interpolation can make the crossing look like a valley.", "The sums count the calculated bands' states within 1.2 eV of the band edges, with BoltzTraP2's limit on the Fermi function's argument (fd._FD_XMAX) set to 60. For the second set, our script finds the mean squared velocity at each energy in bins of 0.005 meV, on up to eight randomly shifted k-meshes.", "BoltzTraP2 interpolated the bands from 603 k-points that symmetry leaves distinct, and misses further points near the edges by about 1 meV. The crystal's lattice planes lie up to 9.1 Å apart, so each k-point near a band edge was put on a line of 16 across the zone, at right angles to those planes. As a check, the sums were repeated with lines of half as many, and with a Fourier series that is smoother from one line to the next, each time with other random shifts. That changes the given tables of Seebeck coefficients and conductivities by 1% or less, with a coefficient's size taken as at least 86 μV/K and at most 500.", "The values without an axis are for grains of all orientations side by side. It can conduct under 5% as well along c as it does at best, so the coefficient there is of little use."]}, "run_times": {"this_property": ["r²SCAN+SOC single point with band energies, 3 runs (12 atoms, 64 k-points): from 7 s (bands at 35 k-points) to 31 s (bands at 145 k-points) on 16 vCPUs (Intel Xeon), summing to 48 s.", "r²SCAN+SOC single point with band energies, 2 runs (12 atoms, 64 k-points, bands at 214 k-points): 2.5 to 3.2 min each on 4 vCPUs (Intel Xeon).", "BoltzTraP2, band interpolation and Boltzmann transport, 3 runs (12 atoms, 9 bands): from 13 s to 20 s (both of those: 603 irreducible k-points) on 4 vCPUs (AMD EPYC), summing to 49 s.", "BoltzTraP2, band interpolation and search for valleys (12 atoms, 9 bands, 181 irreducible k-points): 3 s on 4 vCPUs (AMD EPYC).", "Together these used 39 vCPU-minutes."]}}